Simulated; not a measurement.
{"formula": "C12H21CuN2Si", "space_group": "P-1", "property": "orbital make-up of the electronic states", "method": {"name": "r²SCAN+rVV10, with Löwdin's projections of the states", "program": "our DFT code", "known_error": "In our tests on 61 crystals, our DFT code and VASP agreed within 0.05 eV on a centre and 1 point on a share nine times in ten, but another choice of orbitals often changes a share by 10 to 60% of itself, and typically moves a centre by 0.1 eV, or by 0.3 for an early metal's d and 0.7 for a metal's p."}, "notes": ["Our DFT code projects the states on free atoms' orbitals, made orthogonal by Löwdin's method, and our own script averages over energy, so counts and shares are approximate.", "A shell's centre is the mean energy of the middle 80% of its filled states, over all its element's atoms, and its marks are the means around their 10% and 90% points. Its count includes its share of the bonds, so a formally empty shell has one too.", "What a shell has below the lowest energy that is counted, as in the 2s bands of N, O and F, is left out, so its count can be short.", "Energies are from the valence-band top, and states are counted down to −12 eV. A shell may have gaps between its marks, so its centre is a mean and needn't be a level. Weight in a distant band can pull a mark far out, and the centre too.", "The shares of the highest filled and the lowest empty state are means over any states that are degenerate with them. Those within 0.3 eV can differ, since a flatter band nearby can outweigh that state.", "The rest of the states lies in shells that aren't named, such as most elements' outer s, or in no orbital, as between the atoms. Most metals' empty p shells aren't projected on, so their neighbours' counts and shares take in part of that weight.", "The remaining notes are on the crystal's structure and ground state.", "In a crystal of molecules, the gap in r²SCAN+rVV10 was typically 35 to 45% narrower than by G₀W₀ in our tests."], "values": {"filled_shells": {"N 2p": {"electrons_per_atom": 3.9, "centre_eV": -4.69, "lower_mark_eV": -8.4, "upper_mark_eV": -0.6}, "H 1s": {"electrons_per_atom": 0.6, "centre_eV": -5.7, "lower_mark_eV": -8.4, "upper_mark_eV": -3.8}, "Cu 3d": {"electrons_per_atom": 9.7, "centre_eV": -1.34, "lower_mark_eV": -2.7, "upper_mark_eV": -0.4}, "Si 3p": {"electrons_per_atom": 1.3, "centre_eV": -4.68, "lower_mark_eV": -7.9, "upper_mark_eV": -2.4}, "C 2p": {"electrons_per_atom": 3.0, "centre_eV": -5.42, "lower_mark_eV": -8.5, "upper_mark_eV": -2.2}}, "shares_within_0.3_eV_of_the_valence_band_top_percent": {"Cu 3d": 40, "N 2p": 30, "C 2p": 16, "H 1s": 2, "Si 3p": 1, "the rest": 10}, "shares_within_0.3_eV_of_the_conduction_band_bottom_percent": {"C 2p": 62, "H 1s": 9, "N 2p": 2, "Cu 3d": 2, "Si 3p": 1, "the rest": 24}, "shares_of_the_highest_filled_state_percent": {"Cu 3d": 52, "N 2p": 14, "C 2p": 12, "H 1s": 2, "the rest": 19}, "shares_of_the_lowest_empty_state_percent": {"C 2p": 56, "H 1s": 11, "Cu 3d": 3, "N 2p": 3, "Si 3p": 1, "the rest": 26}}, "structure": {"cell": {"a": 8.065, "b": 8.372, "c": 10.676, "alpha": 93.93, "beta": 98.32, "gamma": 112.81}, "sites": [["N", "2i", 0.0065, 0.3566, 0.3142], ["N", "2i", 0.3077, 0.6069, 0.6251], ["H", "2i", 0.0923, 0.9332, 0.2239], ["H", "2i", 0.0461, 0.6621, 0.1497], ["H", "2i", 0.0767, 0.0733, 0.3507], ["H", "2i", 0.1113, 0.0379, 0.7741], ["H", "2i", 0.1745, 0.4195, 0.7403], ["H", "2i", 0.1956, 0.0417, 0.0424], ["H", "2i", 0.2359, 0.8707, 0.4714], ["H", "2i", 0.1974, 0.6898, 0.2936], ["H", "2i", 0.2842, 0.7655, 0.1548], ["H", "2i", 0.2094, 0.0177, 0.5848], ["H", "2i", 0.2707, 0.8059, 0.9209], ["H", "2i", 0.3771, 1.0055, 0.8623], ["H", "2i", 0.3448, 0.379, 0.671], ["H", "2i", 0.3301, 0.5806, 0.0021], ["H", "2i", 0.3369, 0.2964, 0.929], ["H", "2i", 0.4119, 0.546, 0.8022], ["H", "2i", 0.4244, 1.0067, 0.591], ["H", "2i", 0.4136, 0.2117, 0.3149], ["H", "2i", 0.4808, 0.8557, 0.8681], ["H", "2i", 0.4456, 0.3978, 0.4188], ["H", "2i", 0.4961, 0.7691, 0.5197], ["Cu", "2i", 0.1435, 0.4832, 0.4681], ["Si", "2i", 0.2174, 0.7609, 0.684], ["C", "2i", 0.038, 0.0297, 0.2477], ["C", "2i", 0.0975, 0.3416, 0.2143], ["C", "2i", 0.1085, 0.1817, 0.1752], ["C", "2i", 0.1783, 0.6606, 0.1896], ["C", "2i", 0.1823, 0.4871, 0.1512], ["C", "2i", 0.1923, 0.1669, 0.0722], ["C", "2i", 0.2672, 0.468, 0.0499], ["C", "2i", 0.2709, 0.3087, 0.0085], ["C", "2i", 0.2766, 0.9286, 0.5718], ["C", "2i", 0.3093, 0.4802, 0.7154], ["C", "2i", 0.3487, 0.8661, 0.8486], ["C", "2i", 0.4965, 0.6977, 0.601]], "relaxed_in": "r²SCAN+rVV10", "starting_structure": "a measured one from the Crystallography Open Database"}, "ground_state": {"method": "r²SCAN+rVV10", "program": "our DFT code", "energy_above_hull_meV_per_atom": 152, "magnetic_order": "none"}, "notes_on_the_results": {"notes": ["The remaining notes are on the crystal's structure and ground state.", "Its volume ends 6% smaller than in the measured structure from which it began. The calculation leaves out thermal and zero-point expansion."]}, "run_times": {"this_property": ["Our DFT code, r²SCAN+rVV10 single point with density of states (74 atoms, 48 k-points, 384-point k-mesh for the density of states): 2.5 min on 16 vCPUs (AMD EPYC)."]}}